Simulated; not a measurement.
{"formula": "SnBi3", "space_group": "R-3m", "property": "relaxed structure and formation energy", "method": {"name": "r²SCAN+rVV10", "program": "our DFT code"}, "notes": ["A learned potential took the relaxation's first steps, and DFT finished it. No distortion of lower symmetry was looked for, except any that an order of spins or orbitals brings, so the crystal may be unstable against one.", "The values with spin–orbit coupling rest on a further run, with no atom moved. All the others leave it out. In our tests on six compounds, our DFT code and VASP differed by 0.01 eV per atom on average in the coupling's effect on the formation energy.", "The hull is built from a list of measured and predicted phases of these elements, in the same method. Most of those were relaxed by a learned potential and then loosely by DFT, which in a few left the potential's cell as it was.", "Without spin–orbit coupling, which lowers free atoms of Tl, Pb, Bi and Po, the cohesive energy is too high.", "The states at the Fermi level are averaged over about 0.1 eV.", "The formation energy is relative to grey Sn and rhombohedral Bi."], "values": {"formation_energy_eV_per_atom": 0.062, "energy_above_hull_meV_per_atom": 62, "cohesive_energy_eV_per_atom": 2.71, "band_gap_eV": 0.0, "states_at_fermi_level_per_eV_per_atom": 0.37, "unenhanced_sommerfeld_coefficient_mJ_per_K2_per_mol_of_atoms": 0.87, "density_g_per_cm3": 9.26, "volume_Å3_per_atom": 33.42, "magnetic_order": "none", "formation_energy_with_spin_orbit_eV_per_atom": 0.072, "band_gap_with_spin_orbit_eV": 0.0, "states_at_fermi_level_with_spin_orbit_per_eV_per_atom": 0.47, "dimensions_of_bonding": 3, "is_polar": false, "nearest_neighbours_Å": {"Bi–Bi": 3.03, "Sn–Bi": 3.06}, "neighbours": {"Sn": "6 Bi (3 at 3.06 and 3 at 3.41 Å) [octahedron, uneven bonds, angles 81 to 94°]", "Bi": "4 Bi (2 at 3.03 and 2 at 3.44 Å) and 2 Sn at 3.06 and 3.41 Å"}, "lowest_mixture_of_other_formulas": [{"formula": "Bi", "share_of_atoms": 0.75}, {"formula": "Sn", "share_of_atoms": 0.25}], "energy_above_that_mixture_meV_per_atom": 62}, "structure": {"cell": {"a": 8.876, "c": 11.759}, "sites": [["Sn", "6c", 0, 0, 0.2369], ["Bi", "18h", 0.1655, 0.8345, 0.5701]], "relaxed_in": "r²SCAN+rVV10", "before_relaxation": {"source": "a guess, made by putting other elements into another crystal's structure, and relaxing or resizing it with learned potentials", "space_group": "R-3m", "cell": {"a": 9.029, "c": 11.773}, "sites": [["Sn", "6c", 0, 0, 0.2342], ["Bi", "18h", 0.1663, 0.8337, 0.5675]]}}, "notes_on_the_results": {"notes": ["Learned potentials relaxed some other structures of this formula and put them higher, and DFT didn't calculate them. The nearest are in space groups Fm-3m and I4/mmm, and are estimated to lie about 115 and 150 meV per atom higher.", "The relaxed crystal is itself among the listed phases, one built by analogy with a form of SnP₃.", "No lower state came from starting with parallel or opposed spins."], "on_the_method": {"known_error": "On compounds with a large volume per atom in our tests, it missed measured formation enthalpies by 0.06 eV per atom and volumes by 1.7% on average. Its competing phases and elements may have used any of our builds. Put on one zero, their energies agreed within 0.13 meV per atom in nine of ten, but about one magnetic run in fifty ended in another state."}}, "run_times": {"relaxation_and_ground_state": ["The learned potential PET-MAD, first guess at the structure, which DFT may not use (8 atoms): 11 s on 4 vCPUs (AMD EPYC).", "Our DFT code, r²SCAN+rVV10 single point, 6 runs (8 atoms): from 8 s (112 k-points, light settings) to 22 s (112 k-points, spin-polarised, light settings) on 4 vCPUs (AMD EPYC), summing to 75 s.", "Our DFT code, r²SCAN+rVV10 single point, 4 runs (16 atoms, spin-polarised, light settings): from 8 s (4×4×4 k-mesh) to 12 s (64 k-points) on 16 vCPUs (AMD EPYC), summing to 41 s.", "Our DFT code, r²SCAN+rVV10 relaxation, 2 runs (8 atoms, 9 steps): 13 s (128 k-points) and 28 s (500 k-points) on 16 vCPUs (AMD EPYC).", "Our DFT code, r²SCAN+rVV10 single point with band energies (8 atoms, 196 k-points, bands at 98 k-points): 13 s on 16 vCPUs (AMD EPYC).", "Our DFT code, r²SCAN+rVV10 single point with density of states (8 atoms, 80 k-points, 640-point k-mesh for the density of states): 8 s on 16 vCPUs (AMD EPYC).", "Our DFT code, r²SCAN+rVV10+SOC single point with density of states (8 atoms, 80 k-points, 640-point k-mesh for the density of states): 24 s on 16 vCPUs (AMD EPYC).", "Together these used 40 vCPU-minutes."]}}